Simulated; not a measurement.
{"formula": "Li2FeSiO4", "space_group": "P2_1/c", "property": "band gap and magnetic moments under pressure", "method": {"name": "r²SCAN+U (U = 2.5 eV on Fe), from cells of slightly less and more volume with the shape and atoms relaxed, at 0 K", "program": "dft", "known_error": "In our tests of r²SCAN on nine mostly stiff crystals without moments, the gap's dE/d ln V was on average 1.0 eV from the measured one and its dE/dP 7 meV per GPa, though a soft crystal's error per GPa can be many times that, and those tests say nothing of a magnet's slopes."}, "notes": ["The remaining notes are on the crystal's structure and ground state.", "In our tests on oxides, the gap in r²SCAN with a U missed measured ones by 0.5 eV on average, and was about as often too wide as too narrow.", "r²SCAN+U can choose the wrong magnetic order, or give one to a crystal that really has none."], "caution": "The crystal's structure or ground state is in some doubt; see the notes after the results.", "values": {"gap_slope_with_pressure_meV_per_GPa": 22.2, "gap_slope_with_log_volume_eV": -1.98, "least_direct_gap_slope_with_log_volume_eV": -1.98, "log_moment_slope_with_log_volume": 0.04, "hydrostatic_bulk_modulus_GPa": 89.0}, "structure": {"cell": {"a": 8.213, "b": 5.013, "c": 10.598, "beta": 130.09}, "sites": [["Li", "4e", 0.0016, 0.1921, 0.0863], ["Li", "4e", 0.4949, 0.2083, 0.3286], ["Fe", "4e", 0.2497, 0.2001, 0.4608], ["Si", "4e", 0.2493, 0.6914, 0.2913], ["O", "4e", 0.0333, 0.7016, 0.6132], ["O", "4e", 0.2481, 0.7154, 0.9388], ["O", "4e", 0.252, 0.1346, 0.7857], ["O", "4e", 0.4582, 0.6897, 0.8222]], "relaxed_in": "r²SCAN+U (U = 2.5 eV on Fe)", "starting_structure": "a calculated one from the Materials Project"}, "ground_state": {"method": "r²SCAN+U", "program": "dft", "energy_above_hull_meV_per_atom": 0, "band_gap_eV": 3.0, "magnetic_order": "antiferromagnetic"}, "notes_on_the_results": {"notes": ["With 2% less and more volume (steps of 0.02 in ln V), and the shape and atoms relaxed, in the same magnetic order, the pressure changes by +1.85 and −1.71 GPa, which is a bulk modulus of 89.0 GPa. Each 1% of volume changes a by 0.20%, b by 0.51% and c by 0.43%, and the angles too.", "The r²SCAN+U gap changes by +40 meV when squeezed and by −39 meV when stretched, so dE/d ln V is −1.98 eV and dE/dP is 22.2 meV per GPa.", "The least direct gap changes by +40 meV when squeezed and by −39 meV when stretched, so its dE/d ln V is −1.98 eV and its dE/dP is 22.2 meV per GPa.", "The integral of the spin density's size, which is 0.50 μB per atom, changes by −0.08% when squeezed and by +0.08% when stretched, so d ln m/d ln V is 0.04.", "The remaining notes are on the crystal's structure and ground state.", "The lowest calculated mixture of competing phases rests on the fitted energy of Fe, with which that metal's compounds are usually off by 0.1 eV for each of its atoms, and seldom by over 0.3. Alloys and other metal-rich compounds of Fe are left out in r²SCAN+U, and one of them might lower the mixture."]}, "run_times": {"this_property": ["r²SCAN+U relaxation in a fixed cell, 11 runs (64 atoms, 72 k-points, spin-polarised): from 2.4 min (3 steps) to 10 min (5 steps) on 16 vCPUs, summing to 53 min.", "r²SCAN+U single point with band energies, 3 runs (64 atoms, 72 k-points, bands at 65 k-points, spin-polarised): 67 s to 1.8 min each on 16 vCPUs, summing to 4.5 min.", "Together these used 15 vCPU-hours."]}}